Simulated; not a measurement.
{"formula": "Sr2LaMg9", "space_group": "R-3m", "property": "surface energy and work function", "of": {"face": "(1 0 -1 1)", "terminations": ["Mg, with 2 Mg at 0.45 Å, Mg at 0.89 Å and 2 Mg at 1.32 Å beneath it as cut", "Sr, with Mg at 0.33 Å beneath it as cut"]}, "method": {"name": "r²SCAN on a slab", "program": "dft", "known_error": "In our r²SCAN tests, work functions were 0.2 eV too low on average and up to 0.7 (37 faces of 16 crystals), and five elements' mean surface energies within 21% of measurement; compounds' are untested."}, "notes": ["The surface stress is rough: in our test on one face of a metal, it went from 0.8 to 1.9 N/m with the mesh and the thickness.", "The cut breaks 13.9 Sr–Mg (3.64 to 3.82 Å), 12.4 Mg–Mg (3.05 to 3.62 Å), 10.8 La–Mg (3.62 to 3.99 Å) and 1.5 Sr–Sr (3.92 Å) bonds per nm², for the two new faces together.", "The slab's two sides differ, so its energy and stress are their means, and any pair of numbers is in the order of the terminations.", "The slab is bare and stoichiometric. A learned potential (PET-OMat) chose its cut and starting positions, from which r²SCAN relaxed it, with its middle held. A reconstruction may have been missed, and no other thickness was tried."], "structure": {"cell": {"a": 6.269, "c": 30.446}, "sites": [["Sr", "6c", 0, 0, 0.1418], ["La", "3a", 0, 0, 0], ["Mg", "3b", 0, 0, 0.5], ["Mg", "6c", 0, 0, 0.3337], ["Mg", "18h", 0.1661, 0.8339, 0.2524]], "relaxed_in": "r²SCAN", "starting_structure": "a calculated one from the Alexandria database", "slab": {"atoms": 24, "thickness_A": 10.7, "surface_cell": {"a": 6.27, "b": 10.77, "gamma": 106.9}}}, "values": {"mean_surface_energy_J_per_m2": 0.75, "work_function_eV": [3.66, 2.88], "mean_tensile_surface_stress_averaged_over_directions_N_per_m": 0.3, "outer_atoms_move_out_from_slab_middle_A": [{"Mg": -0.28}, {"Sr": 0.1}]}, "ground_state": {"method": "r²SCAN", "program": "dft", "energy_above_hull_meV_per_atom": 30, "magnetic_order": "none"}, "notes_on_the_results": {"notes": ["Another cut of this face gives 0.73 J/m²."]}, "run_times": {"this_property": ["The learned potential PET-OMat, first guess at the structure, which DFT may not use (12 atoms): 15 s on 4 vCPUs (AMD EPYC).", "The learned potential PET-OMat, screening and relaxations of candidate slabs, 3 runs (at most 112 atoms): from 51 s (1 face) to 6.3 min (12 faces) on 16 vCPUs (AMD EPYC), summing to 8.1 min.", "r²SCAN relaxation in a fixed cell, 5 runs (cell with vacuum, 4 steps): from 38 s (24 atoms, 36 k-points) to 3.3 min (48 atoms, 24 k-points) on 16 vCPUs, summing to 9.1 min.", "r²SCAN single point, 10 runs: from 13 s (12 atoms, 567 k-points) to 2.5 min (24 atoms, 390 k-points) on 16 vCPUs, summing to 12 min.", "Together these used 7.9 vCPU-hours.", "These runs were for 5 cuts of its faces together."]}}